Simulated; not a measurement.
{"formula": "C3H7NO2S", "space_group": "P2_12_12_1", "property": "electric field gradients and quadrupole couplings", "method": {"name": "r²SCAN+rVV10", "program": "dft", "known_error": "In our tests on 74 crystals, 83 quadrupole couplings of various elements lay typically 10% from the measured ones, and within 25% four times in five, though small ones can be far off."}, "notes": ["The gradients are for atoms at rest. Vzz is the tensor's principal value of largest size. A coupling is the size of eQVzz/h, for the isotope's tabulated quadrupole moment Q (Stone, IAEA, INDC(NDS)-0833, 2021). A site's number counts its element's sites in the structure's order.", "Our tests had no ²H, and no ¹⁴N in a molecule. Where water or a CH₃, NH₃ or NH₄ group turns, a measured coupling is an average, and can be far smaller.", "The remaining notes are on the crystal's structure and ground state.", "In a crystal of molecules, the gap in r²SCAN+rVV10 was typically 35 to 45% narrower than by G₀W₀ in our tests."], "structure": {"cell": {"a": 5.388, "b": 8.068, "c": 11.86}, "sites": [["C", "4a", 0.109, 0.1153, 0.1808], ["C", "4a", 0.1733, 0.5957, 0.3227], ["C", "4a", 0.2489, 0.4376, 0.3837], ["H", "4a", 0.0146, 0.2642, 0.8697], ["H", "4a", 0.0505, 0.5626, 0.8965], ["H", "4a", 0.1002, 0.8306, 0.0143], ["H", "4a", 0.2043, 0.3305, 0.3318], ["H", "4a", 0.2436, 0.5882, 0.2365], ["H", "4a", 0.2333, 0.85, 0.3359], ["H", "4a", 0.2504, 0.7508, 0.4606], ["O", "4a", 0.2015, 0.2291, 0.121], ["O", "4a", 0.2278, 0.0169, 0.2415], ["N", "4a", 0.2095, 0.2578, 0.876], ["S", "4a", 0.1052, 0.4115, 0.522]], "relaxed_in": "r²SCAN+rVV10", "starting_structure": "a measured one from the Crystallography Open Database"}, "values": {"sites": {"C1": {"Vzz_1e21_V_per_m2": 3.74, "asymmetry": 0.2}, "C2": {"Vzz_1e21_V_per_m2": 3.28, "asymmetry": 0.31}, "C3": {"Vzz_1e21_V_per_m2": 2.65, "asymmetry": 0.56}, "H1": {"Vzz_1e21_V_per_m2": 2.04, "asymmetry": 0.03, "isotope": "2H", "quadrupole_coupling_size_MHz": 0.141, "highest_NQR_line_MHz": 0.107}, "H2": {"Vzz_1e21_V_per_m2": 2.7, "asymmetry": 0.03, "isotope": "2H", "quadrupole_coupling_size_MHz": 0.186, "highest_NQR_line_MHz": 0.141}, "H3": {"Vzz_1e21_V_per_m2": 1.91, "asymmetry": 0.18, "isotope": "2H", "quadrupole_coupling_size_MHz": 0.132, "highest_NQR_line_MHz": 0.105}, "H4": {"Vzz_1e21_V_per_m2": 2.8, "asymmetry": 0.03, "isotope": "2H", "quadrupole_coupling_size_MHz": 0.193, "highest_NQR_line_MHz": 0.147}, "H5": {"Vzz_1e21_V_per_m2": 2.62, "asymmetry": 0.07, "isotope": "2H", "quadrupole_coupling_size_MHz": 0.181, "highest_NQR_line_MHz": 0.139}, "H6": {"Vzz_1e21_V_per_m2": 2.51, "asymmetry": 0.06, "isotope": "2H", "quadrupole_coupling_size_MHz": 0.173, "highest_NQR_line_MHz": 0.133}, "H7": {"Vzz_1e21_V_per_m2": 2.91, "asymmetry": 0.05, "isotope": "2H", "quadrupole_coupling_size_MHz": 0.201, "highest_NQR_line_MHz": 0.153}, "O1": {"Vzz_1e21_V_per_m2": -12.2, "asymmetry": 0.58, "isotope": "17O", "quadrupole_coupling_size_MHz": 7.54, "highest_NQR_line_MHz": 2.14}, "O2": {"Vzz_1e21_V_per_m2": -13.3, "asymmetry": 0.44, "isotope": "17O", "quadrupole_coupling_size_MHz": 8.21, "highest_NQR_line_MHz": 2.38}, "N": {"Vzz_1e21_V_per_m2": 2.67, "asymmetry": 0.54, "Vzz_axis": "towards a neighbouring C", "isotope": "14N", "quadrupole_coupling_size_MHz": 1.32, "highest_NQR_line_MHz": 1.17}, "S": {"Vzz_1e21_V_per_m2": -22.6, "asymmetry": 0.72, "isotope": "33S", "quadrupole_coupling_size_MHz": 38.0, "highest_NQR_line_MHz": 20.6}}}, "ground_state": {"method": "r²SCAN+rVV10", "program": "dft", "energy_above_hull_meV_per_atom": 119, "magnetic_order": "none"}, "notes_on_the_results": {"notes": ["By Löwdin's projections, N's p orbital along the axis of Vzz holds 1.26 electrons, and the two across it 1.42 each on average. These counts move charge from anions to cations, so they compare only between sites with like neighbours, and to about 0.03 electron. In our tests an imbalance of under 0.2 electron followed the gradient poorly."]}, "run_times": {"this_property": ["r²SCAN+rVV10 single point with electric field gradients (56 atoms, 90 k-points): 20 s on 16 vCPUs (AMD EPYC).", "r²SCAN+rVV10 single point (56 atoms, 90 k-points): 23 s on 16 vCPUs (AMD EPYC).", "Together these used 11 vCPU-minutes."]}}